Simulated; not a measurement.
{"formula": "Th8Co3IrSe4", "space_group": "R-3m", "property": "vacancy", "of": {"defect": "Ir vacancy", "charge": 0}, "method": {"name": "r²SCAN+rVV10 supercell, relaxed in a fixed cell", "program": "dft", "known_error": "In 25 pure metals the vacancy's energy was 0.3 eV from the measured one on average and up to 1.1 eV off; no alloy or metallic compound was checked, and of magnetic compounds only two oxides, whose O vacancies were 0.3 and 0.9 eV too high."}, "notes": ["It is in a supercell of 64 atoms that repeats every 11.8 Å.", "In the compound the chemical potential of Ir is at most its element's, and wherever it is lower, the vacancy costs less by as much.", "The values leave out spin–orbit coupling."], "structure": {"cell": {"a": 8.065, "c": 21.81}, "sites": [["Th", "6c", 0, 0, 0.2353], ["Th", "18h", 0.1631, 0.8369, 0.0964], ["Co", "9d", 0.5, 0, 0.5], ["Ir", "3b", 0, 0, 0.5], ["Se", "3a", 0, 0, 0], ["Se", "9e", 0.5, 0, 0]], "relaxed_in": "r²SCAN+rVV10", "starting_structure": "a calculated one from the Alexandria database"}, "values": {"formation_energy_with_its_atom_put_in_its_element_eV": 3.03, "the_same_with_no_atom_moved_eV": 3.18, "element_as": "fcc Ir (space group Fm-3m)", "change_of_net_moment_muB": 0.0}, "ground_state": {"method": "r²SCAN+rVV10", "program": "dft", "energy_above_hull_meV_per_atom": 35, "magnetic_order": "none"}, "notes_on_the_results": {"notes": ["Relaxing moves the nearest atoms: 6 Th by under 0.01 Å.", "A learned potential (PET-OMat) gave DFT its first guess, and found no other low minimum by pushing the atoms around this vacancy."]}, "run_times": {"this_property": ["The learned potential PET-OMat, relaxations of a supercell with a vacancy (63 atoms, 1 defect position): 27 s on 16 vCPUs (AMD EPYC).", "r²SCAN+rVV10 relaxation in a fixed cell, 2 runs (3×3×3 k-mesh): 55 s (64 atoms, 5 steps) and 89 s (63 atoms, 6 steps) on 16 vCPUs.", "r²SCAN+rVV10 single point, 5 runs: from 28 s (16 atoms, 432 k-points) to 2.4 min (63 atoms, 108 k-points) on 16 vCPUs, summing to 6.4 min.", "r²SCAN+rVV10 single point (16 atoms, 108 k-points): 42 s on 4 vCPUs (Intel Xeon).", "Together these used 2.5 vCPU-hours.", "Its runs, timed or not, include those on the perfect crystal, but not any shared ones behind its element's energy."]}}